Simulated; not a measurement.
{"formula": "Bi2SiO5", "space_group": "Pnma", "property": "relaxed structure and formation energy", "method": {"name": "r²SCAN", "program": "dft", "known_error": "On oxides and halides in our tests, it missed measured formation enthalpies by 0.07 eV per atom and volumes by 1% on average. Its competing phases and elements may have used any of our builds. Put on one zero, their energies agreed within 0.13 meV per atom in nine of ten, but about one magnetic run in fifty ended in another state."}, "notes": ["The values with spin–orbit coupling rest on a further run, with no atom moved. All the others leave it out. In our tests on four compounds of Pb, formation energies lay 0.12 eV per atom below measured enthalpies on average without the coupling, and 0.03 below with it.", "The hull is built from a list of measured and predicted phases of these elements, in the same method. Most of those were relaxed by a learned potential and then loosely by DFT, which in a few left the potential's cell as it was.", "Without spin–orbit coupling, which lowers free atoms of Tl, Pb, Bi and Po, the cohesive energy is too high.", "A label such as Bi1 counts that element's sites, in the structure's order.", "The formation energy is relative to rhombohedral Bi, diamond Si and O₂ molecules.", "The relaxed crystal is itself among the listed phases, one from the Materials Project.", "With spin–orbit coupling a gap in r²SCAN is usually too narrow, so it needn't be nearer the real one than the gap without."], "structure": {"cell": {"a": 10.914, "b": 3.851, "c": 10.953}, "sites": [["Bi", "4c", 0.0578, 0.25, 0.2118], ["Bi", "4c", 0.1482, 0.25, 0.5381], ["Si", "4c", 0.2168, 0.25, 0.8484], ["O", "4c", 0.0049, 0.25, 0.3971], ["O", "4c", 0.0757, 0.25, 0.8016], ["O", "4c", 0.2492, 0.25, -0.003], ["O", "4c", 0.2647, 0.25, 0.359], ["O", "4c", 0.3243, 0.25, 0.7414]], "relaxed_in": "r²SCAN", "before_relaxation": {"source": "a calculated one from the Materials Project", "space_group": "Pnma", "cell": {"a": 10.876, "b": 3.9, "c": 11.11}, "sites": [["Bi", "4c", 0.0717, 0.25, 0.2162], ["Bi", "4c", 0.1465, 0.25, 0.5425], ["Si", "4c", 0.2072, 0.25, 0.8574], ["O", "4c", 0.001, 0.25, 0.3986], ["O", "4c", 0.0627, 0.25, 0.8165], ["O", "4c", 0.243, 0.25, 0.0049], ["O", "4c", 0.2661, 0.25, 0.3658], ["O", "4c", 0.3094, 0.25, 0.744]]}}, "values": {"formation_energy_eV_per_atom": -1.881, "energy_above_hull_meV_per_atom": 115, "cohesive_energy_eV_per_atom": 4.81, "band_gap_eV": 2.97, "gap_is_direct": false, "least_direct_gap_eV": 3.53, "density_g_per_cm3": 7.59, "volume_Å3_per_atom": 14.38, "magnetic_order": "none", "formation_energy_with_spin_orbit_eV_per_atom": -1.76, "band_gap_with_spin_orbit_eV": 2.64, "least_direct_gap_with_spin_orbit_eV": 3.22, "dimensions_of_bonding": 3, "is_polar": false, "nearest_neighbours_Å": {"Si–O": 1.62, "Bi–O": 2.11}, "neighbours": {"Bi1": "6 O (5 at 2.11 to 2.42 and 1 at 2.77 Å) [1 more O at 3.15 Å]", "Bi2": "8 O (4 at 2.20 to 2.34 and 4 at 2.65 to 2.99 Å)", "Si": "5 O (3 at 1.62 to 1.67 and 2 at 1.94 Å) [distorted SiO₅ trigonal bipyramid]", "O1": "4 Bi (1 at 2.11, 1 at 2.20 and 2 at 2.65 Å, the nearest two 119° apart)", "O2 and O5": "1 Si at 1.62 to 1.66 Å and 3 Bi (2 at 2.34 to 2.42 and 1 at 2.94 to 2.99 Å)", "O3": "1 Si at 1.67 Å and 2 Bi at 2.27 Å", "O4": "2 Si at 1.94 Å (166° apart) and 2 Bi at 2.34 and 2.77 Å"}, "shortest_distances_of_other_pairs_Å": {"Bi–Si": 3.19, "Bi–Bi": 3.71, "Si–Si": 3.85}, "lowest_mixture_of_other_formulas": [{"formula": "Bi4Si3O12", "space_group": "I-43d", "share_of_atoms": 0.742, "formation_energy_eV_per_atom": -2.179, "structure_is_from": "the Materials Project"}, {"formula": "Bi12SiO20", "space_group": "I23", "share_of_atoms": 0.258, "formation_energy_eV_per_atom": -1.469, "structure_is_from": "the Materials Project"}], "energy_above_that_mixture_meV_per_atom": 115}, "notes_on_the_results": {"notes": ["DFT reaches this structure both by itself and after a learned potential has taken the relaxation's first steps. No distortion of lower symmetry was looked for, except any that an order of spins or orbitals brings, so the crystal may be unstable against one.", "Through its 6 O, Bi1 shares edges with 5 Bi and 2 Si, and corners with 2 Bi (Bi–O–Bi 105°) and 2 Si. Through its 8 O, Bi2 shares edges with 7 Bi and 3 Si, and corners with 2 Bi. Through its 5 O, Si shares edges with 5 Bi, and corners with 2 Bi and 2 Si (Si–O–Si 166°).", "The strongest bonds, judged by their lengths, form a three-dimensional network, which would be layers without the Bi–O bonds of 2.65 Å or more.", "Another structure of this formula, one from the Materials Project in space group Cmc2_1, lies 104 meV per atom below the crystal. That structure has a formation energy of −1.985 eV per atom and 14.0 Å³ per atom, and is listed with 16 atoms in its primitive cell. On its own mesh of k-points, that structure's gap is 3.3 eV in r²SCAN. The Materials Project or the COD lists a sample in that space group.", "No moments survive from a start with parallel spins.", "The band gap is indirect, from the zone-boundary point k = (0, 0.5, 0) to Γ. The least direct gap lies at Γ. Here k is in the reciprocal axes of the conventional cell.", "Without spin–orbit coupling, a wide gap in r²SCAN of an oxide of Bi is typically within about 10% of the measured edge of absorption."]}, "run_times": {"relaxation_and_ground_state": ["The learned potential PET-MAD, first guess at the structure, which DFT may not use (32 atoms): 17 s on 4 vCPUs (Intel Xeon).", "r²SCAN single point, 3 runs (32 atoms): from 14 s (12 k-points) to 40 s (24 k-points, spin-polarised) on 4 vCPUs (AMD EPYC), summing to 92 s.", "r²SCAN relaxation, 4 runs (32 atoms): from 10 s (90 k-points, 2 steps) to 18 s (24 k-points, 8 steps) on 16 vCPUs (AMD EPYC), summing to 50 s.", "r²SCAN single point with band energies (32 atoms, 24 k-points, bands at 59 k-points): 24 s on 16 vCPUs (AMD EPYC).", "r²SCAN single point with band energies, 2 runs (32 atoms, 24 k-points): 20 s (bands at 6 k-points) and 24 s (bands at 9 k-points) on 4 vCPUs (AMD EPYC).", "r²SCAN+SOC single point with band energies, 2 runs (32 atoms, 12 k-points): 18 s (bands at 12 k-points) and 27 s (with a search for the band edges over many further k-points) on 16 vCPUs (AMD EPYC).", "Together these used 42 vCPU-minutes."]}}